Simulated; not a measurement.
{"formula": "Sr2Ge3Si", "space_group": "Fmmm", "property": "orbital make-up of the electronic states", "method": {"name": "r²SCAN, with Löwdin's projections of the states", "program": "our DFT code", "known_error": "In our tests on 61 crystals, our DFT code and VASP agreed within 0.05 eV on a centre and 1 point on a share nine times in ten, but another choice of orbitals often changes a share by 10 to 60% of itself, and typically moves a centre by 0.1 eV, or by 0.3 for an early metal's d and 0.7 for a metal's p."}, "notes": ["Our DFT code projects the states on free atoms' orbitals, made orthogonal by Löwdin's method, and our own script averages over energy, so counts and shares are approximate.", "A shell's centre is the mean energy of the middle 80% of its filled states, over all its element's atoms, and its marks are the means around their 10% and 90% points. Its count includes its share of the bonds, so a formally empty shell has one too.", "Energies are from the Fermi level, and states are counted down to −17 eV. A shell may have gaps between its marks, so its centre is a mean and needn't be a level. Weight in a distant band can pull a mark far out, and the centre too.", "Densities of states are of both spins, and are converged to about 5%, except beside narrow peaks and in dips. Those at the Fermi level are averaged over about 0.1 eV, so beside a steep edge they take in its tail.", "The rest of the states lies in shells that aren't named, such as most elements' outer s, or in no orbital, as between the atoms. Most metals' empty p shells aren't projected on, so their neighbours' counts and shares take in part of that weight.", "The empty d shell of Sr is projected on for the shares, and not for the counts.", "The d shell of Sr is wide enough to take in part of the neighbours' states, so its weight at the Fermi level can be too high."], "structure": {"cell": {"a": 9.147, "b": 9.334, "c": 14.228}, "sites": [["Sr", "8f", 0.25, 0.25, 0.25], ["Sr", "8g", 0.2446, 0, 0], ["Ge", "8i", 0, 0, 0.1652], ["Ge", "16m", 0, 0.2329, 0.4114], ["Si", "8i", 0, 0, 0.3352]], "relaxed_in": "r²SCAN", "starting_structure": "a calculated one from the Alexandria database"}, "values": {"filled_shells": {"Ge 4s": {"electrons_per_atom": 1.5, "centre_eV": -8.47, "lower_mark_eV": -11.0, "upper_mark_eV": -2.3}, "Ge 4p": {"electrons_per_atom": 3.2, "centre_eV": -2.92, "lower_mark_eV": -7.3, "upper_mark_eV": -0.7}, "Si 3p": {"electrons_per_atom": 3.1, "centre_eV": -3.46, "lower_mark_eV": -8.6, "upper_mark_eV": -0.8}}, "states_at_the_fermi_level_per_eV_per_atom": 0.36, "mean_states_per_eV_per_atom_in_ranges_from_the_fermi_level": {"−1.5 to 0 eV": 0.43, "−0.3 to 0 eV": 0.42, "0 to 0.3 eV": 0.35, "0 to 1.5 eV": 0.4}, "shares_at_the_fermi_level_percent": {"Ge 4p": 41, "Sr 4d": 25, "Si 3p": 13, "Ge 4s": 13, "the rest": 7}, "states_at_the_fermi_level_per_eV_per_atom_of_its_element": {"Sr 4d": 0.27, "Ge 4s": 0.095, "Ge 4p": 0.29, "Si 3p": 0.29}}, "ground_state": {"method": "r²SCAN", "program": "our DFT code", "energy_above_hull_meV_per_atom": 85, "magnetic_order": "none"}, "notes_on_the_results": {"notes": ["Within 1.5 eV of the Fermi level the density of states, per eV and atom and averaged over about 0.1 eV, is highest (0.47) at +1.25 eV. Within 1.5 eV of the Fermi level it is lowest (0.34) at +0.45 eV."]}, "run_times": {"this_property": ["Our DFT code, r²SCAN single point with density of states, 2 runs (12 atoms, 6×6×6 k-mesh, 11×11×11 k-mesh for the density of states): 32 to 35 s each on 16 vCPUs (AMD EPYC).", "Of these, the runs added for the analysis of the shells (methods run: r²SCAN) used 9.3 vCPU-minutes.", "Of these, the runs added for the analysis of the Fermi level (methods run: r²SCAN) used 8.5 vCPU-minutes.", "A calculation may also rest on runs that weren't added for it."]}}